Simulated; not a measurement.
{"material": "amorphous Ta₅₇Hf₃₆Si₇ oxide", "nominal_atomic_percent": {"Hf": 10.96, "O": 69.56, "Si": 2.13, "Ta": 17.35}, "how_its_cells_were_made": "The learned potential PET-MAD-S 1.6 cooled 6 melts of about 101 atoms (starting temperature 4400 to 4500 K) at 97 to 99 K/ps, with its pressure corrected to DFT's, to 45% of their starting temperature, and then to 300 K in a few ps. VASP, in r²SCAN+rVV10 without spin, then relaxed each glass's atoms and volume at 0 K. Springs kept the hot anions from pairing. So fast a quench leaves more disorder than a real glass has, and the composition may really crystallise or unmix.", "cells": 6, "density": {"method": "The volume that VASP's r²SCAN+rVV10 gave after the learned potential's quench.", "known_error": "It was 4% from the measured density (root mean square) in 45 oxide glasses and dense films.", "g_per_cm3": 7.65}, "thermal_conductivity": {"method": "Calculated by the harmonic theory of Allen and Feldman, in r²SCAN+rVV10 without spin, by our plane-wave PAW DFT code. That relaxed each cell's atoms again at its volume, to 0.003 eV/Å, and found its force constants by perturbation theory, at 500 eV and Γ. They were interpolated to 4×4×4 wavevectors, with the long-ranged forces of the Born charges. A mode's diffusivity sums its couplings to the others by the heat flux, and we gave that sum's delta function a Gaussian's standard deviation of 1.1 meV, which is four spacings of the lower half of the modes. The modes have Bose–Einstein statistics, and the structure is frozen at every temperature. Anharmonicity, the long free paths of sound waves, any electrons' heat and a film's interfaces are left out.", "known_error": "It usually reads low, and it failed its check on films. For about 55 bulk oxide glasses at room temperature, it gave a median 0.8 of the measured value, and 0.65 to 1.1 for eight in ten. About a quarter of those were measured as diffusivities, which we multiplied by our own heat capacities. For 19 oxide and nitride films the median was 0.8 too, but that range was 0.5 to 1.6, and it predicted the changes between one laboratory's films no better than assuming none. In–Zn and In–Ga–Zn oxides read 0.45 to 0.75, and no oxide of Hf or Zr could be checked. Other temperatures are nearly unchecked, and the cold values can be much lower still, as Si₃N₄'s was at 100 K.", "numerical_tests": "In tests on three to fourteen oxide cells each, other k-points, a higher cutoff or HSE06 moved the value at 300 K by under 2%. Twice the atoms moved Al₂O₃'s by 2%, and SiO₂'s by −1 ± 8%. VASP's force constants, with our own sum, agreed within 3% in two cells.", "at_300_k_w_per_m_k": 0.684, "its_standard_error_over_the_cells": 0.01, "by_cell_at_300_k_w_per_m_k": {"1": 0.692, "2": 0.685, "3": 0.629, "4": 0.706, "5": 0.683, "6": 0.707}, "thermal_diffusivity_at_300_k_mm2_per_s": 0.305, "by_temperature_w_per_m_k": {"100 K": 0.356, "150 K": 0.478, "200 K": 0.568, "250 K": 0.634, "300 K": 0.684, "400 K": 0.749, "500 K": 0.788, "600 K": 0.812}}, "minimum_thermal_conductivity": {"method": "Cahill and Pohl's formula, for comparison, with the speeds of sound from Voigt's averages of VASP's r²SCAN+rVV10 elastic constants. For those a learned potential proposed how the ions follow a strain.", "known_error": "For about 75 oxides and nitrides, the value at 300 K was a median 1.0 times the measured one, and 0.7 to 1.6 for eight in ten. Such cells' Young's moduli average about a fifth under the measured ones, so the speeds are probably a tenth low.", "longitudinal_and_transverse_speeds_km_per_s": [4.29, 2.29], "at_300_k_w_per_m_k": 0.8, "at_high_temperature_w_per_m_k": 0.87}, "thermodynamics": {"method": "Our harmonic sums over the same r²SCAN+rVV10 modes of our DFT code, at constant volume.", "known_error": "They weren't checked against measurements. They leave out anharmonicity, expansion, the glass transition and the configurational entropy.", "heat_capacity_j_per_g_k": {"100 K": 0.127, "150 K": 0.186, "200 K": 0.232, "250 K": 0.266, "300 K": 0.293, "400 K": 0.328, "500 K": 0.349, "600 K": 0.362}, "vibrational_entropy_at_300_k_j_per_k_and_mole_of_atoms": 20.1, "zero_point_energy_mev_per_atom": 72.4}, "vibrations": {"method": "Our sums over the same harmonic r²SCAN+rVV10 modes and Allen–Feldman diffusivities of our DFT code, with the cells pooled. A participation ratio is 1 where all atoms share a mode's energy equally.", "known_error": "They weren't checked against measurements. In four cells of various glasses, VASP's wavenumbers agreed within about 5 cm⁻¹ (root mean square). So small a cell describes the lowest band poorly, and overstates a localised mode's participation ratio.", "columns": ["per cent of the modes", "their mean diffusivity in mm²/s", "per cent of the conductivity at 300 K", "their mean participation ratio at Γ", "per cent of the infrared intensity at Γ, by the Born charges of every cell"], "by_wavenumber_per_cm": {"0 to 100": [10.7, 0.508, 24.0, 0.24, 0.6], "100 to 200": [18.3, 0.327, 25.6, 0.32, 4.0], "200 to 300": [15.6, 0.266, 16.4, 0.37, 11.6], "300 to 400": [13.9, 0.269, 13.3, 0.34, 16.2], "400 to 500": [11.7, 0.213, 7.7, 0.27, 13.3], "500 to 600": [7.8, 0.208, 4.2, 0.18, 14.3], "600 to 700": [7.9, 0.247, 4.1, 0.19, 18.8], "700 to 800": [4.8, 0.296, 2.4, 0.21, 10.0], "800 to 900": [4.3, 0.301, 1.7, 0.19, 5.4], "900 to 1000": [3.8, 0.15, 0.6, 0.11, 3.5], "1000 to 1100": [1.0, 0.099, 0.1, 0.05, 1.9], "1100 to 1200": [0.2, 0.051, 0.0, 0.02, 0.5]}}, "dielectric_response": {"method": "Perturbation theory in r²SCAN+rVV10 by our DFT code, on a shifted 2×2×2 mesh, with the ions' part from the harmonic modes at Γ. One soft mode can dominate that part in a cell, so these are medians over every cell.", "known_error": "These weren't themselves checked against measurements. In 356 oxide cells both constants were a median 2% above those of a method in VASP, whose static constant erred by about 25% against measured oxides. That one was 1.6 to 1.8 times too high for five of nine films with much La or Zr, and only 0.4 to 0.6 of the four highest measured constants, those of Nb₂O₅, SrTa₂O₆, LaLuO₃ and a bismuth borate.", "electronic_dielectric_constant": 4.14, "static_dielectric_constant": 17.1, "mean_born_charges_e": {"Hf": 5.15, "O": -2.43, "Si": 3.74, "Ta": 5.98}}, "run_times": ["r²SCAN+rVV10 relaxation, perturbation theory with a field and Allen–Feldman sums in our DFT code, 6 runs (98 to 102 atoms): 654 to 1,252 s each on 16 vCPUs (AMD EPYC)."]}